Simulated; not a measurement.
{"formula": "Zn2Mn3O8", "space_group": "P6_3mc", "property": "infrared spectrum", "method": {"name": "r²SCAN+U (U = 1.7 eV on Mn), from the harmonic vibrations at Γ and the Born charges, with those charges from Berry phases, and with the electronic permittivity in HSE06", "program": "dft", "known_error": "In our tests of r²SCAN on 200 measured infrared and Raman lines of 41 crystals, half of the frequencies were within 1.6% and nine in ten within 7%, soft ones worst, but no intensity was compared with a measurement; none of those tests was on a magnet."}, "notes": ["In our tests HSE06's electronic permittivity was 5% below the measured one in MnO, and 7 to 25% below PBEsol+U's in four oxides.", "By symmetry, the optical modes are 13E2, seen in Raman spectra alone; 9A1 + 12E1, seen in both Raman and infrared spectra; and 3A2 + 10B1 + 3B2, seen in neither.", "Only a few kinds of bond are examined in naming a mode's motion, so it may also stretch others.", "The lines are at their harmonic, transverse frequencies. Stability away from Γ wasn't calculated. Intensities are areas, averaged over directions and for a mole of the formula as it's written. A relative one has the largest as 100, and is null where symmetry forbids the line. Brackets give the direction of the field that is absorbed. Only the main shares of the kinetic energy are given.", "The remaining notes are on the crystal's structure and ground state.", "In our tests on oxides, the gap in r²SCAN with a U missed measured ones by 0.5 eV on average, and was about as often too wide as too narrow.", "r²SCAN+U can choose the wrong magnetic order, or give one to a crystal that really has none."], "caution": "The crystal's structure or ground state is in some doubt; see the notes after the results.", "values": {"infrared_active_lines": 21, "strongest_line_cm-1": 451, "its_intensity_km_per_mol": 5257, "total_intensity_km_per_mol": 11480, "highest_polar_longitudinal_frequency_cm-1": 730, "lines": [{"frequency_cm-1": 79, "symmetry": "E2", "relative_intensity": null, "raman_active": true, "kinetic_energy": "Mn 48%, O 31%, Zn 21%"}, {"frequency_cm-1": 140, "symmetry": "E2", "relative_intensity": null, "raman_active": true, "kinetic_energy": "Zn 89%"}, {"frequency_cm-1": 142, "symmetry": "B1", "relative_intensity": null, "raman_active": false, "kinetic_energy": "Zn 70%, Mn 17%"}, {"frequency_cm-1": 162, "symmetry": "A1 (∥ c)", "relative_intensity": 0, "raman_active": true, "kinetic_energy": "Zn 93%"}, {"frequency_cm-1": 176, "symmetry": "E1 (⊥ c)", "relative_intensity": 0, "raman_active": true, "kinetic_energy": "Zn 79%"}, {"frequency_cm-1": 182, "symmetry": "E1 (⊥ c)", "relative_intensity": 0, "raman_active": true, "kinetic_energy": "Zn 58%, Mn 28%"}, {"frequency_cm-1": 187, "symmetry": "B1", "relative_intensity": null, "raman_active": false, "kinetic_energy": "Mn 43%, Zn 29%, O 28%"}, {"frequency_cm-1": 193, "symmetry": "E2", "relative_intensity": null, "raman_active": true, "kinetic_energy": "Zn 58%, Mn 24%, O 18%"}, {"frequency_cm-1": 209, "symmetry": "A1 (∥ c)", "relative_intensity": 8, "raman_active": true, "kinetic_energy": "Zn 70%, O 20%", "motion": "stretches Zn–O"}, {"frequency_cm-1": 214, "symmetry": "A2", "relative_intensity": null, "raman_active": false, "kinetic_energy": "Mn 81%, O 19%"}, {"frequency_cm-1": 218, "symmetry": "B2", "relative_intensity": null, "raman_active": false, "kinetic_energy": "Mn 83%, O 17%"}, {"frequency_cm-1": 220, "symmetry": "B1", "relative_intensity": null, "raman_active": false, "kinetic_energy": "Zn 94%"}, {"frequency_cm-1": 237, "symmetry": "E1 (⊥ c)", "relative_intensity": 0, "raman_active": true, "kinetic_energy": "Mn 69%, O 25%"}, {"frequency_cm-1": 238, "symmetry": "E2", "relative_intensity": null, "raman_active": true, "kinetic_energy": "Mn 62%, O 31%"}, {"frequency_cm-1": 288, "symmetry": "E1 (⊥ c)", "relative_intensity": 1, "raman_active": true, "kinetic_energy": "O 84%"}, {"frequency_cm-1": 292, "symmetry": "E2", "relative_intensity": null, "raman_active": true, "kinetic_energy": "O 70%, Mn 22%"}, {"frequency_cm-1": 374, "symmetry": "E1 (⊥ c)", "relative_intensity": 1, "raman_active": true, "kinetic_energy": "Mn 52%, O 48%"}, {"frequency_cm-1": 380, "symmetry": "B1", "relative_intensity": null, "raman_active": false, "kinetic_energy": "O 80%, Mn 19%"}, {"frequency_cm-1": 385, "symmetry": "E2", "relative_intensity": null, "raman_active": true, "kinetic_energy": "Mn 63%, O 33%"}, {"frequency_cm-1": 386, "symmetry": "A1 (∥ c)", "relative_intensity": 0, "raman_active": true, "kinetic_energy": "O 74%, Mn 23%"}, {"frequency_cm-1": 402, "symmetry": "E2", "relative_intensity": null, "raman_active": true, "kinetic_energy": "O 69%, Mn 24%", "motion": "stretches Zn–O"}, {"frequency_cm-1": 403, "symmetry": "E1 (⊥ c)", "relative_intensity": 38, "raman_active": true, "kinetic_energy": "Mn 49%, O 43%"}, {"frequency_cm-1": 412, "symmetry": "A2", "relative_intensity": null, "raman_active": false, "kinetic_energy": "O 87%", "motion": "stretches Mn–O"}, {"frequency_cm-1": 422, "symmetry": "B2", "relative_intensity": null, "raman_active": false, "kinetic_energy": "O 92%", "motion": "stretches Mn–O"}, {"frequency_cm-1": 451, "symmetry": "E1 (⊥ c)", "relative_intensity": 100, "raman_active": true, "kinetic_energy": "O 79%, Mn 21%", "motion": "stretches Mn–O"}, {"frequency_cm-1": 451, "symmetry": "E2", "relative_intensity": null, "raman_active": true, "kinetic_energy": "O 80%, Mn 20%", "motion": "stretches Mn–O"}, {"frequency_cm-1": 462, "symmetry": "A1 (∥ c)", "relative_intensity": 3, "raman_active": true, "kinetic_energy": "O 88%"}, {"frequency_cm-1": 469, "symmetry": "B1", "relative_intensity": null, "raman_active": false, "kinetic_energy": "O 74%, Mn 24%"}, {"frequency_cm-1": 477, "symmetry": "E1 (⊥ c)", "relative_intensity": 24, "raman_active": true, "kinetic_energy": "O 96%", "motion": "stretches Mn–O"}, {"frequency_cm-1": 481, "symmetry": "E2", "relative_intensity": null, "raman_active": true, "kinetic_energy": "O 98%", "motion": "stretches Mn–O"}, {"frequency_cm-1": 487, "symmetry": "B2", "relative_intensity": null, "raman_active": false, "kinetic_energy": "O 91%", "motion": "stretches Mn–O"}, {"frequency_cm-1": 491, "symmetry": "A2", "relative_intensity": null, "raman_active": false, "kinetic_energy": "O 94%", "motion": "stretches Mn–O"}, {"frequency_cm-1": 511, "symmetry": "E2", "relative_intensity": null, "raman_active": true, "kinetic_energy": "O 91%", "motion": "stretches Mn–O"}, {"frequency_cm-1": 513, "symmetry": "E1 (⊥ c)", "relative_intensity": 0, "raman_active": true, "kinetic_energy": "O 94%", "motion": "stretches Mn–O"}, {"frequency_cm-1": 513, "symmetry": "A1 (∥ c)", "relative_intensity": 5, "raman_active": true, "kinetic_energy": "Mn 68%, O 30%"}, {"frequency_cm-1": 524, "symmetry": "B1", "relative_intensity": null, "raman_active": false, "kinetic_energy": "Mn 54%, O 45%"}, {"frequency_cm-1": 550, "symmetry": "A1 (∥ c)", "relative_intensity": 1, "raman_active": true, "kinetic_energy": "O 90%", "motion": "stretches Zn–O and Mn–O"}, {"frequency_cm-1": 559, "symmetry": "E1 (⊥ c)", "relative_intensity": 8, "raman_active": true, "kinetic_energy": "O 94%", "motion": "stretches Mn–O"}, {"frequency_cm-1": 559, "symmetry": "E2", "relative_intensity": null, "raman_active": true, "kinetic_energy": "O 94%", "motion": "stretches Mn–O"}, {"frequency_cm-1": 570, "symmetry": "B1", "relative_intensity": null, "raman_active": false, "kinetic_energy": "O 91%", "motion": "stretches Zn–O and Mn–O"}, {"frequency_cm-1": 622, "symmetry": "A1 (∥ c)", "relative_intensity": 5, "raman_active": true, "kinetic_energy": "O 71%, Mn 29%", "motion": "stretches Mn–O"}, {"frequency_cm-1": 626, "symmetry": "B1", "relative_intensity": null, "raman_active": false, "kinetic_energy": "O 85%", "motion": "stretches Mn–O"}, {"frequency_cm-1": 631, "symmetry": "E2", "relative_intensity": null, "raman_active": true, "kinetic_energy": "O 91%", "motion": "stretches Mn–O and Zn–O"}, {"frequency_cm-1": 631, "symmetry": "E1 (⊥ c)", "relative_intensity": 11, "raman_active": true, "kinetic_energy": "O 79%, Mn 20%", "motion": "stretches Mn–O and Zn–O"}, {"frequency_cm-1": 641, "symmetry": "E1 (⊥ c)", "relative_intensity": 3, "raman_active": true, "kinetic_energy": "O 98%", "motion": "stretches Mn–O and Zn–O"}, {"frequency_cm-1": 651, "symmetry": "E2", "relative_intensity": null, "raman_active": true, "kinetic_energy": "O 84%, Mn 16%", "motion": "stretches Mn–O"}, {"frequency_cm-1": 676, "symmetry": "A1 (∥ c)", "relative_intensity": 9, "raman_active": true, "kinetic_energy": "O 92%", "motion": "stretches Mn–O and Zn–O"}, {"frequency_cm-1": 700, "symmetry": "B1", "relative_intensity": null, "raman_active": false, "kinetic_energy": "O 98%", "motion": "stretches Zn–O"}, {"frequency_cm-1": 711, "symmetry": "A1 (∥ c)", "relative_intensity": 0, "raman_active": true, "kinetic_energy": "O 100%", "motion": "stretches Zn–O"}, {"frequency_cm-1": 727, "symmetry": "B1", "relative_intensity": null, "raman_active": false, "kinetic_energy": "O 81%, Mn 18%", "motion": "stretches Mn–O and Zn–O"}]}, "structure": {"cell": {"a": 5.756, "c": 9.234}, "sites": [["Zn", "2b", "1/3", "2/3", 0], ["Zn", "2b", "1/3", "2/3", 0.3861], ["Mn", "6c", 0.1636, 0.8364, 0.6742], ["O", "2a", 0, 0, 0.0688], ["O", "2b", "1/3", "2/3", 0.7821], ["O", "6c", 0.158, 0.842, 0.2768], ["O", "6c", 0.482, 0.518, 0.5561]], "relaxed_in": "r²SCAN+U (U = 1.7 eV on Mn)", "starting_structure": "a calculated one from the Materials Project"}, "ground_state": {"method": "r²SCAN+U", "program": "dft", "energy_above_hull_meV_per_atom": 14, "magnetic_order": "ferromagnetic"}, "notes_on_the_results": {"notes": ["The Born charges, as means over directions and each element's atoms, are 2.47 for Zn, 4.03 for Mn and −2.13 for O. A line's dipole needn't follow from the mean Born charges, since their principal values run from 2.20 to 3.43 for Zn, from 1.65 to 6.24 for Mn and from −3.29 to −0.62 for O.", "The remaining notes are on the crystal's structure and ground state.", "The crystal lies 14 meV per atom above another structure of this formula, one built by analogy with a form of Co₂Mn₃O₈, in space group Pmn2_1."]}, "run_times": {"this_property": ["r²SCAN+U finite-difference Γ-point phonons with their ground state (26 atoms, 75 k-points, spin-polarised): 7.3 min on 16 vCPUs (Intel Xeon).", "r²SCAN+U single point with Berry-phase polarisation (26 atoms, 100 k-points, spin-polarised): 54 s on 4 vCPUs (Intel Xeon).", "r²SCAN+U single point with Berry-phase polarisation, 20 runs (26 atoms, 100 k-points, spin-polarised): 16 to 65 s each on 16 vCPUs, summing to 11 min.", "HSE06 single point (26 atoms, 18 k-points, spin-polarised): 24 s on 16 vCPUs (AMD EPYC).", "HSE06 DFPT permittivity and Born charges with their ground state (26 atoms, 18 k-points, further k-points of its own for the field's response, spin-polarised): 6.3 min on 32 vCPUs (Intel Xeon).", "Together these used 8.4 vCPU-hours."]}}